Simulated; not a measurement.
{"formula": "SrPt2GaSn", "space_group": "P2_1/m", "property": "Bader charges", "method": {"name": "r²SCAN, with Bader's analysis of the density", "program": "our DFT code", "known_error": "In our tests on over 100 crystals, our DFT code's and VASP's mean charges of an element differed by 0.01 e in the median, and by about 0.3 e at most, in perchlorates, where our DFT code's match a calculation with all the electrons."}, "notes": ["Sites are numbered by element in the order of the structure's list, and are given only where an element's atoms differ by 0.05 e or more.", "A Bader charge is not an oxidation state: in a salt it's usually smaller, and in an alloy it also counts how the atoms share the space.", "Our own script averages the atoms' charges, and gives any maximum of the density on a bond between two like atoms of a non-metal or metalloid to those atoms.", "Electrons between the atoms, as in an electride, count as an atom's unless the density has a maximum there.", "The values leave out spin–orbit coupling."], "values": {"mean_charges_e": {"Sr": 1.45, "Pt": -1.24, "Ga": 0.45, "Sn": 0.58}, "charges_of_unlike_sites_e": {"Pt1": -1.4, "Pt2": -1.07}, "mean_basin_volumes_Å3": {"Sr": 18.6, "Pt": 26.6, "Ga": 16.0, "Sn": 20.8}}, "structure": {"cell": {"a": 4.683, "b": 4.583, "c": 10.118, "beta": 92.08}, "sites": [["Sr", "2e", 0.2349, 0.25, 0.256], ["Pt", "2e", 0.2711, 0.25, 0.6087], ["Pt", "2e", 0.8097, 0.25, 0.0031], ["Ga", "2e", 0.7619, 0.25, 0.5023], ["Sn", "2e", 0.2993, 0.25, 0.8726]], "relaxed_in": "r²SCAN", "starting_structure": "a calculated one from the Open Quantum Materials Database"}, "ground_state": {"method": "r²SCAN", "program": "our DFT code", "energy_above_hull_meV_per_atom": 24, "magnetic_order": "none"}, "run_times": {"this_property": ["Our DFT code, r²SCAN single point with Bader charges (10 atoms, 432 k-points): 15 s on 16 vCPUs (AMD EPYC)."]}}